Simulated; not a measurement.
{"formula": "Li2SrCaCl6", "space_group": "R3", "property": "Bader charges", "method": {"name": "r²SCAN+rVV10, with Bader's analysis of the density", "program": "our DFT code", "known_error": "In our tests on over 100 crystals, our DFT code's and VASP's mean charges of an element differed by 0.01 e in the median, and by about 0.3 e at most, in perchlorates, where our DFT code's match a calculation with all the electrons."}, "notes": ["A Bader charge is not an oxidation state: in a salt it's usually smaller, and in an alloy it also counts how the atoms share the space.", "Our own script averages the atoms' charges, and gives any maximum of the density on a bond between two like atoms of a non-metal or metalloid to those atoms.", "The remaining notes are on the crystal's structure and ground state.", "The gap of a halide in r²SCAN+rVV10 is typically 25 to 35% too narrow, by our tests."], "structure": {"cell": {"a": 6.752, "c": 17.897}, "sites": [["Li", "3a", 0, 0, 0], ["Li", "3a", 0, 0, 0.4964], ["Sr", "3a", 0, 0, 0.2078], ["Ca", "3a", 0, 0, 0.7002], ["Cl", "9b", 0.0051, 0.3733, 0.7605], ["Cl", "9b", 0.0085, 0.6084, 0.2624]], "relaxed_in": "r²SCAN+rVV10", "starting_structure": "a calculated one from the Alexandria database"}, "values": {"mean_charges_e": {"Li": 0.91, "Sr": 1.64, "Ca": 1.61, "Cl": -0.85}, "mean_basin_volumes_Å3": {"Li": 3.7, "Sr": 19.1, "Ca": 13.5, "Cl": 32.5}}, "ground_state": {"method": "r²SCAN+rVV10", "program": "our DFT code", "energy_above_hull_meV_per_atom": 42, "magnetic_order": "none"}, "run_times": {"this_property": ["Our DFT code, r²SCAN+rVV10 single point with Bader charges (10 atoms, 196 k-points): 50 s on 4 vCPUs (Intel Xeon)."]}}